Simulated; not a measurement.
{"formula": "Rb2Pa3UO12", "space_group": "R-3m", "property": "relaxed structure and formation energy", "method": {"name": "r²SCAN", "program": "dft", "known_error": "On compounds of Pa to Cm in our tests, with or without rVV10, it missed over 50 measured formation enthalpies by 0.07 to 0.08 eV per atom and 147 volumes by 2.2% on average. Its competing phases and elements may have used any of our builds. Put on one zero, their energies agreed within 0.13 meV per atom in nine of ten, but about one magnetic run in fifty ended in another state."}, "notes": ["A learned potential took the relaxation's first steps, and DFT finished it. No distortion of lower symmetry was looked for, except any that an order of spins or orbitals brings, so the crystal may be unstable against one.", "The values with spin–orbit coupling rest on a further run, with no atom moved and the spins started along c. All the others leave it out. With Pa to Cm we haven't tested the coupling's effect on the formation energy against measurement, and it can differ much between functionals and between programs.", "The hull is built from a list of measured and predicted phases of these elements, in the same method. Most of those were relaxed by a learned potential and then loosely by DFT, which in a few left the potential's cell as it was.", "In our tests the cohesive energies of Th to Cm missed by up to 1 eV per atom.", "The states at the Fermi level are averaged over about 0.1 eV.", "A label such as O1 counts that element's sites, in the structure's order.", "The formation energy is relative to bcc Rb, tetragonal Pa, α-U and O₂ molecules.", "Our list of phases has no other structure of this formula, so none was compared.", "Few compounds of Pa have been made, so a missing competing phase is likelier than usual.", "Protactinium and uranium have no stable isotopes, so this crystal is radioactive.", "Without a U, r²SCAN can turn an insulating oxide or halide with moments into a metal.", "r²SCAN can give a metal moments that are too large, or that the real one lacks, and can choose the wrong order."], "caution": "Some of these results are doubtful; see the notes after them.", "values": {"formation_energy_eV_per_atom": -3.24, "energy_above_hull_meV_per_atom": 126, "cohesive_energy_eV_per_atom": 6.58, "band_gap_eV": 0.0, "states_at_fermi_level_per_eV_per_atom": 0.52, "unenhanced_sommerfeld_coefficient_mJ_per_K2_per_mol_of_atoms": 1.24, "density_g_per_cm3": 5.92, "volume_Å3_per_atom": 20.16, "magnetic_order": "ferromagnetic", "kind_of_order_is_decided_in_this_method": false, "net_moment_μB_per_formula_unit": 0.74, "formation_energy_with_spin_orbit_eV_per_atom": -3.286, "band_gap_with_spin_orbit_eV": 0.0, "dimensions_of_bonding": 3, "is_polar": false, "nearest_neighbours_Å": {"U–O": 2.07, "Pa–O": 2.15, "Rb–O": 3.23}, "neighbours": {"Rb": "9 O (3 at 3.23, 3 at 3.74 and 3 at 3.78 Å) [6 more O at 4.04 Å]", "Pa": "6 O (4 at 2.15 and 2 at 2.19 Å) [PaO₆ octahedron, angles 86 to 94°]", "U": "6 O at 2.07 Å [UO₆ octahedron]", "O1": "1 U at 2.07 Å, 1 Pa at 2.19 Å and 1 Rb at 3.78 Å", "O2": "2 Pa at 2.15 Å (137° apart) and 2 Rb at 3.23 and 3.74 Å"}, "shortest_distances_of_other_pairs_Å": {"Pa–Pa": 3.99}, "lowest_mixture_of_other_formulas": [{"formula": "Pa2O5", "space_group": "R-3m", "share_of_atoms": 0.389, "formation_energy_eV_per_atom": -3.848, "structure_is_from": "our own calculations"}, {"formula": "Rb2U2O7", "space_group": "Imma", "share_of_atoms": 0.306, "formation_energy_eV_per_atom": -3.064, "structure_is_by_analogy": true}, {"formula": "RbPaO3", "space_group": "Pm-3m", "share_of_atoms": 0.278, "formation_energy_eV_per_atom": -3.357, "structure_is_from": "the Materials Project"}, {"formula": "O2", "space_group": "C2/m", "share_of_atoms": 0.028, "formation_energy_eV_per_atom": -0.028, "structure_is_from": "the Materials Project"}], "energy_above_that_mixture_meV_per_atom": 126}, "structure": {"cell": {"a": 7.983, "c": 19.724}, "sites": [["Rb", "6c", 0, 0, 0.3958], ["Pa", "9d", 0.5, 0, 0.5], ["U", "3a", 0, 0, 0], ["O", "18h", 0.1229, 0.8771, 0.9399], ["O", "18h", 0.1313, 0.8687, 0.1885]], "relaxed_in": "r²SCAN", "before_relaxation": {"source": "a calculated one from the Alexandria database", "space_group": "R-3m", "cell": {"a": 8.039, "c": 19.809}, "sites": [["Rb", "6c", 0, 0, 0.3886], ["Pa", "9d", 0.5, 0, 0.5], ["U", "3a", 0, 0, 0], ["O", "18h", 0.123, 0.877, 0.9401], ["O", "18h", 0.1298, 0.8702, 0.1895]]}}, "notes_on_the_results": {"notes": ["Through its 6 O, Pa shares corners with 4 Pa (Pa–O–Pa 137°) and 2 U. Through its 6 O, U shares corners with 6 Pa. That count leaves out Rb.", "The Rb₂U₂O₇ in the mixture lies 12 meV per atom below a measured form, which is in space group P2_1/c (COD 1529012).", "The magnetic order is undecided, since the lowest states are too close to rank with confidence.", "Its Fermi level lies about 0.3 eV below a gap of about 2.1 eV, with 1 hole between them for every 18 atoms.", "Its states at the Fermi level have no value with spin–orbit coupling, since the ground state and the further runs with it and without it don't all have the same net moment, which may or may not be the coupling's doing.", "The moments vanish in a run with spin–orbit coupling, so the magnetic order that is given may exist only without it."]}, "run_times": {"relaxation_and_ground_state": ["The learned potential PET-OMat, first guess at the structure, which DFT may not use (18 atoms): 7 s on 4 vCPUs (Intel Xeon).", "r²SCAN single point, 2 runs (18 atoms): 18 s (108 k-points, light settings) and 27 s (3×3×3 k-mesh, spin-polarised) on 4 vCPUs (Intel Xeon).", "r²SCAN single point, 9 runs: from 9 s (18 atoms, 108 k-points, spin-polarised, light settings) to 1.9 min (36 atoms, 54 k-points, spin-polarised, light settings) on 16 vCPUs (Intel Xeon), summing to 5.2 min.", "r²SCAN relaxation, 2 runs (18 atoms, 5×5×5 k-mesh): 46 s (3 steps) and 2.6 min (spin-polarised, 8 steps) on 16 vCPUs (Intel Xeon).", "r²SCAN single point with band energies, 3 runs (18 atoms, 320 k-points, spin-polarised): from 29 s (bands at 13 k-points) to 67 s (bands at 90 k-points) on 16 vCPUs (Intel Xeon), summing to 2.1 min.", "r²SCAN single point with density of states (18 atoms, 4×4×4 k-mesh, 8×8×8 k-mesh for the density of states, spin-polarised): 23 s on 16 vCPUs (Intel Xeon).", "r²SCAN+SOC single point with density of states (18 atoms, 4×4×4 k-mesh, 8×8×8 k-mesh for the density of states): 70 s on 16 vCPUs (Intel Xeon).", "Together these used 3.3 vCPU-hours."]}}